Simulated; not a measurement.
{"formula": "SbP4O12", "space_group": "P-1", "property": "band gap under pressure", "method": {"name": "r²SCAN, from cells of slightly less and more volume with the shape and atoms relaxed, at 0 K", "program": "dft", "known_error": "In our tests of r²SCAN on nine mostly stiff crystals without moments, the gap's dE/d ln V was on average 1.0 eV from the measured one and its dE/dP 7 meV per GPa, though a soft crystal's error per GPa can be many times that."}, "notes": ["The slopes leave out spin–orbit coupling, which can change them.", "The remaining notes are on the crystal's structure and ground state.", "The gap in r²SCAN is typically 20 to 30% too narrow, by our tests."], "caution": "The crystal's structure or ground state is in some doubt; see the notes after the results.", "values": {"gap_slope_with_pressure_meV_per_GPa": -142, "gap_slope_with_log_volume_eV": 4.08, "least_direct_gap_slope_with_log_volume_eV": 4.13, "hydrostatic_bulk_modulus_GPa": 28.8}, "structure": {"cell": {"a": 7.101, "b": 7.734, "c": 9.941, "alpha": 94.49, "beta": 108.07, "gamma": 112.7}, "sites": [["Sb", "1a", 0, 0, 0], ["Sb", "1g", 0, 0.5, 0.5], ["P", "2i", -0.0284, 0.3405, 0.8041], ["P", "2i", 0.28, 0.7133, 0.0077], ["P", "2i", 0.2883, 0.2581, 0.5401], ["P", "2i", 0.4825, 0.3264, 0.3158], ["O", "2i", -0.027, 0.1494, 0.8088], ["O", "2i", 0.0914, 0.6283, 0.3522], ["O", "2i", 0.1222, 0.7916, 0.9309], ["O", "2i", 0.1087, 0.3162, 0.4515], ["O", "2i", 0.2013, 0.6327, 0.1401], ["O", "2i", 0.2368, 0.1054, 0.6159], ["O", "2i", 0.2027, 0.5055, 0.9012], ["O", "2i", 0.2889, 0.6696, 0.6503], ["O", "2i", 0.3296, 0.2346, 0.1657], ["O", "2i", 0.3939, 0.2193, 0.4276], ["O", "2i", 0.4862, 0.4607, 0.6431], ["O", "2i", 0.5173, 0.8151, 0.061]], "relaxed_in": "r²SCAN", "starting_structure": "a calculated one from the Materials Project"}, "ground_state": {"method": "r²SCAN", "program": "dft", "energy_above_hull_meV_per_atom": 48, "band_gap_eV": 2.7, "band_gap_with_spin_orbit_eV": 2.7, "magnetic_order": "none"}, "notes_on_the_results": {"notes": ["With 2% less and more volume (steps of 0.02 in ln V), and the shape and atoms relaxed, the pressure changes by +0.54 and −0.61 GPa, which is a bulk modulus of 28.8 GPa. Each 1% of volume changes a by 0.19%, b by 0.80% and c by 0.25%, and the angles too.", "The r²SCAN gap changes by −82 meV when squeezed and by +81 meV when stretched, so dE/d ln V is 4.08 eV and dE/dP is −141.6 meV per GPa.", "The least direct gap changes by −86 meV when squeezed and by +80 meV when stretched, so its dE/d ln V is 4.13 eV and its dE/dP is −143.5 meV per GPa.", "The remaining notes are on the crystal's structure and ground state.", "The crystal's relaxation moved far from the starting structure.", "Another structure of this formula, one from the Materials Project in space group C2/c, lies 6 meV per atom below the crystal."]}, "run_times": {"this_property": ["r²SCAN relaxation in a fixed cell, 11 runs (34 atoms, 90 k-points): from 32 s (2 steps) to 83 s (7 steps) on 16 vCPUs (AMD EPYC), summing to 12 min.", "r²SCAN single point with band energies, 3 runs (34 atoms, 24 k-points, bands at 54 k-points): 17 to 20 s each on 16 vCPUs (AMD EPYC), summing to 54 s.", "Together these used 3.3 vCPU-hours."]}}